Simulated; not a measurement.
{"formula": "Mn8N", "space_group": "I4/mmm", "property": "relaxed structure and formation energy", "method": {"name": "r²SCAN", "program": "dft", "known_error": "On magnetic metals in our tests, it missed measured formation enthalpies by 0.08 eV per atom and volumes by 2% on average. Its competing phases and elements may have used one too. Put on one zero, their energies agreed within 0.13 meV per atom in nine of ten, but about one magnetic run in fifty ended in another state."}, "notes": ["A learned potential took the relaxation's first steps, and DFT finished it. No distortion of lower symmetry was looked for, except any that an order of spins or orbitals brings, so the crystal may be unstable against one.", "The hull is built from a list of measured and predicted phases of these elements, in the same method. Most of those were relaxed by a learned potential and then loosely by DFT, which in a few left the potential's cell as it was.", "In our tests the cohesive energies of 22 transition metals missed by 0.4 eV per atom on average, and a compound carries its elements' errors in proportion.", "The states at the Fermi level are averaged over about 0.1 eV.", "A label such as Mn1 counts that element's sites, in the structure's order.", "The formation energy is relative to antiferromagnetic δ-Mn (lower in r²SCAN than its usual form) and N₂ molecules.", "r²SCAN can give a metal moments that are too large, or that the real one lacks, and can choose the wrong order.", "r²SCAN's large moments on Mn made several metals' volumes over 5% too large in our tests."], "caution": "Some of these results are doubtful; see the notes after them.", "values": {"formation_energy_eV_per_atom": -0.159, "energy_above_hull_meV_per_atom": 14, "cohesive_energy_eV_per_atom": 3.56, "band_gap_eV": 0.0, "states_at_fermi_level_per_eV_per_atom": 0.61, "unenhanced_sommerfeld_coefficient_mJ_per_K2_per_mol_of_atoms": 1.44, "density_g_per_cm3": 6.15, "volume_Å3_per_atom": 13.6, "magnetic_order": "ferrimagnetic", "kind_of_order_is_decided_in_this_method": true, "net_moment_μB_per_formula_unit": 0.25, "dimensions_of_bonding": 3, "is_polar": false, "nearest_neighbours_Å": {"Mn–N": 1.94, "Mn–Mn": 2.64}, "neighbours": {"Mn1": "12 Mn (8 at 2.71 and 4 at 3.08 Å)", "Mn2": "1 N at 1.94 Å and 13 Mn (5 at 2.64, 4 at 2.82 and 4 at 3.08 Å)", "Mn3": "1 N at 2.05 Å and 10 Mn at 2.64 to 2.89 Å", "N": "6 Mn (2 at 1.94 and 4 at 2.05 Å) [NMn₆ octahedron]"}, "lowest_mixture_of_other_formulas": [{"formula": "Mn4N", "space_group": "Pm-3m", "share_of_atoms": 0.556, "formation_energy_eV_per_atom": -0.31, "structure_is_from": "the Materials Project"}, {"formula": "Mn", "share_of_atoms": 0.444}], "energy_above_that_mixture_meV_per_atom": 14}, "structure": {"cell": {"a": 6.128, "c": 6.517}, "sites": [["Mn", "4d", 0, 0.5, 0.25], ["Mn", "4e", 0, 0, 0.2977], ["Mn", "8h", 0.2362, 0.2362, 0], ["N", "2a", 0, 0, 0]], "relaxed_in": "r²SCAN", "before_relaxation": {"source": "a guess, made by putting other elements into another crystal's structure, and relaxing or resizing it with learned potentials", "space_group": "Fm-3m", "cell": {"a": 7.264}, "sites": [["Mn", "8c", 0.25, 0.25, 0.25], ["Mn", "24e", 0.2604, 0, 0], ["N", "4a", 0, 0, 0]]}}, "notes_on_the_results": {"notes": ["The crystal's relaxation moved far from the starting structure.", "The crystal's relaxation began in space group Fm-3m with 9 atoms in the primitive cell, and didn't keep that symmetry.", "Another structure of this formula, one built by analogy with a form of Fe₈N, in space group I4/mmm too but with its atoms arranged differently, lies 35 meV per atom above the crystal.", "Against the structure on which the magnetic orders were first compared, the lowest one's relaxation strains the crystal by up to 17.3% and shifts atoms by up to 0.35 Å."]}, "run_times": {"relaxation_and_ground_state": ["The learned potential PET-OMat, first guess at the structure, which DFT may not use (9 atoms): 9 s on 4 vCPUs (AMD EPYC).", "r²SCAN single point (9 atoms, 5×5×5 k-mesh, spin-polarised): 14 s on 4 vCPUs (AMD EPYC).", "r²SCAN relaxation, with its SCF unconverged (9 atoms, 432 k-points, spin-polarised): 81 s on 4 vCPUs (AMD EPYC).", "r²SCAN relaxation (9 atoms, 432 k-points, spin-polarised, 10 steps): 2.8 min on 16 vCPUs (AMD EPYC).", "r²SCAN relaxation, 5 runs (spin-polarised): from 7 s (9 atoms, 7×7×7 k-mesh, 6 steps) to 17 s (18 atoms, 196 k-points, 7 steps) on 16 vCPUs (AMD EPYC), summing to 58 s.", "r²SCAN single point, 22 runs (9 atoms, spin-polarised): from 7 s to 25 s (both of those: 7×7×7 k-mesh, light settings) on 4 vCPUs (AMD EPYC), summing to 5.7 min.", "r²SCAN single point, 7 runs (spin-polarised, light settings): from 7 s (18 atoms, 256 k-points) to 11 s (9 atoms, 7×7×7 k-mesh) on 16 vCPUs (AMD EPYC), summing to 61 s.", "r²SCAN single point with band energies (9 atoms, 9×9×9 k-mesh, bands at 163 k-points, spin-polarised): 12 s on 16 vCPUs (AMD EPYC).", "Together these used 1.8 vCPU-hours."]}}